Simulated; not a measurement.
{"formula": "Ti4RuS8", "space_group": "C2/m", "property": "Mössbauer parameters", "of": {"nucleus": "99Ru"}, "method": {"name": "r²SCAN", "program": "dft", "known_error": "In our tests its isomer shifts missed 11 measured ones by 0.06 mm/s on average, of a range of 1.9."}, "notes": ["The parameters are for atoms at rest. Velocities are for the γ ray of 89.4 keV. The coupling is eQVzz, for the excited level's tabulated quadrupole moment Q of +231 mb (Stone, IAEA, INDC(NDS)-0833, 2021).", "The isomer shift is against Ru metal, from the density at the nucleus by a straight line that is fitted to the measured shifts of 11 sites. Four of those are complex ions, which we calculated in salts of our own choice. We haven't compared this nucleus's calculated couplings with measured ones."], "structure": {"cell": {"a": 11.332, "b": 6.842, "c": 8.113, "beta": 133.47}, "sites": [["Ti", "4g", 0, 0.263, 0], ["Ti", "4i", 0.262, 0, 0.5078], ["Ru", "2c", 0, 0, 0.5], ["S", "4i", 0.0316, 0, 0.825], ["S", "4i", 0.4532, 0, 0.1663], ["S", "8j", 0.2054, 0.244, 0.6678]], "relaxed_in": "r²SCAN", "starting_structure": "a guess, made by putting other elements into another crystal's structure, and relaxing or resizing it with learned potentials"}, "values": {"sites": {"Ru": {"isomer_shift_mm_per_s": -0.61, "quadrupole_coupling_mm_per_s": 0.25, "Vzz_1e21_V_per_m2": 3.29, "asymmetry": 0.46, "Vzz_axis": "at 52° to its shortest bond (to S)"}}}, "ground_state": {"method": "r²SCAN", "program": "dft", "energy_above_hull_meV_per_atom": 0, "magnetic_order": "none"}, "notes_on_the_results": {"notes": ["By Löwdin's projections, Ru's d orbitals hold 7.24 electrons, and dxy + dx²−y² − (dxz + dyz)/2 − dz² is +0.16, with z along the axis of Vzz. These counts move charge from anions to cations, so they compare only between sites with like neighbours, and to about 0.03 electron. A positive imbalance makes Vzz more positive, but uneven p orbitals, which aren't counted, often outweigh it."]}, "run_times": {"this_property": ["r²SCAN single point with electric field gradients, 2 runs (13 atoms): 12 s (360 k-points) and 19 s (864 k-points) on 16 vCPUs (AMD EPYC).", "r²SCAN single point (13 atoms, 360 k-points): 14 s on 16 vCPUs (AMD EPYC).", "Together these used 12 vCPU-minutes."]}}